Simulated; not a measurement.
{"formula": "Sr2YBiO6", "space_group": "R-3", "property": "band gap under pressure", "method": {"name": "r²SCAN, from cells of slightly less and more volume with the shape and atoms relaxed, at 0 K", "program": "dft", "known_error": "In our tests of r²SCAN on nine mostly stiff crystals without moments, the gap's dE/d ln V was on average 1.0 eV from the measured one and its dE/dP 7 meV per GPa, though a soft crystal's error per GPa can be many times that."}, "notes": ["The slopes leave out spin–orbit coupling, which can change them.", "The remaining notes are on the crystal's structure and ground state.", "The gap in r²SCAN is typically 20 to 30% too narrow, by our tests."], "caution": "Some of these results are doubtful; see the notes after them.", "structure": {"cell": {"a": 5.992, "c": 14.419}, "sites": [["Sr", "6c", 0, 0, 0.2566], ["Y", "3a", 0, 0, 0], ["Bi", "3b", 0, 0, 0.5], ["O", "18f", 0.0164, 0.426, 0.2501]], "relaxed_in": "r²SCAN", "starting_structure": "a calculated one from the Open Quantum Materials Database"}, "values": {"gap_slope_with_pressure_meV_per_GPa": 50.6, "gap_slope_with_log_volume_eV": -6.39, "least_direct_gap_slope_with_log_volume_eV": -7.03, "hydrostatic_bulk_modulus_GPa": 126}, "ground_state": {"method": "r²SCAN", "program": "dft", "energy_above_hull_meV_per_atom": 16, "band_gap_eV": 2.94, "band_gap_with_spin_orbit_eV": 2.97, "magnetic_order": "none"}, "notes_on_the_results": {"notes": ["With 2% less and more volume (steps of 0.02 in ln V), and the shape and atoms relaxed, the pressure changes by +2.64 and −2.41 GPa, which is a bulk modulus of 126 GPa. Each 1% of volume changes a by 0.28% and c by 0.44%.", "The r²SCAN gap changes by +128 meV when squeezed and by −128 meV when stretched, so dE/d ln V is −6.39 eV and dE/dP is 50.6 meV per GPa.", "The least direct gap changes by +142 meV when squeezed and by −139 meV when stretched, so its dE/d ln V is −7.03 eV and its dE/dP is 55.7 meV per GPa.", "Its elastic constants didn't settle whether the structure is mechanically stable, and these results are for it with its symmetry kept.", "The remaining notes are on the crystal's structure and ground state.", "The crystal lies 16 meV per atom above another structure of this formula, one built by analogy with a form of Sr₂DyBiO₆, in space group P2_1/c."]}, "run_times": {"this_property": ["r²SCAN relaxation in a fixed cell, 5 runs (10 atoms, 7×7×7 k-mesh): from 7 s to 11 s (both of those: 3 steps) on 16 vCPUs, summing to 45 s.", "r²SCAN single point with band energies, 3 runs (10 atoms, 4×4×4 k-mesh): from 8 s to 9 s (both of those: bands at 44 k-points) on 4 vCPUs (AMD EPYC), summing to 26 s.", "Together these used 14 vCPU-minutes."]}}